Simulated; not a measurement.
{"material": "amorphous Zn₀.₆Hf₀.₄O₁.₄ on GaN", "family": "amorphous insulators on GaN and silicon carbide", "design": {"channel": "GaN", "host": "Zn", "guest": "Hf", "share": 0.4, "nitrogen": 0}, "what": "one periodic stack of amorphous Zn₀.₆Hf₀.₄O₁.₄ and GaN(0001), with two interfaces", "formula": "Ga120Hf20Zn30H18N120O79", "method": "Quenched from the melt with the learned potential PET-MAD, and partly relaxed in r²SCAN with the channel's inner planes held. The barriers use this stack's line-up, HSE06 edges for the channel, and dielectric-dependent PBE0 edges for the vibrating glass. The channel is two mirrored halves, whose backs are capped with hydrogen and face each other across a gap.", "check_against_measurements": {"summary": "Barriers for holes were compared with 18 photoemission values from three groups, mostly of simple oxides on GaN. A change of insulator within one group's values was 0.63 eV off, against 1.03 eV for predicting no change, but among the metal oxides alone it was hardly better than predicting no change. Barriers for electrons failed the same check (1.6 eV off, no better than no change), and oxynitrides, the interface's own dipole and the other properties are unchecked.", "properties": {"barrier for holes": {"bar": "missed, with an error in a change of 0.63 eV, where 0.5 was allowed and predicting no change gives 1.03", "least_change_taken_as_resolved": "0.65 eV"}}, "failed": {"barrier for electrons": "an error in a change of 1.63 eV, against a bar of 0.50 and 1.60 for predicting no change"}}, "known_limit": "Against 12 measured cases on GaN and SiC, ten of this method's conduction edges were within about 0.8 eV, as often high as low. MgO's was about 3 eV too low, and that of an oxide of Al and Ti 1.5 eV too high. So a change in the barrier for electrons between insulators was no better than predicting none.", "caveats": ["By our own rule, a cell is partly crystallised if its cations' strongest Bragg peak is over half a perfect crystal's. Glassy ones have 0.15 to 0.4 of it, and some lie between.", "The hybrid's gaps of these glasses can miss those of real films by about 2 eV either way. Silica's is 9.9 eV against a measured 8.9 (Afanas'ev and Stesmans, 2000), and MgO's barriers on GaN are 2.3 eV for holes and 0.1 for electrons, against a measured 1.2 and 2.8 (Supardan and colleagues, 2019)."], "against_photoemission": "This very pair wasn't compared. In the check's ZnO on GaN, the barrier for holes is 0.71 eV below one group's measured value. This design may miss by another amount.", "quench_ps": 13.8, "partly_crystallised": false, "strongest_bragg_peak_of_the_cations": 0.359, "barriers_ev": {"electrons": 0.791, "holes": 0.668}, "r2scan_gap_at_one_k_point_ev": 2.166, "largest_force_left_ev_angstrom": 0.308, "structure_from_learned_potential": {"lattice_angstrom": [[9.567, 5.524, 0.0], [-9.567, 5.524, 0.0], [0.0, 0.0, 46.39]], "sites_fractional": [["Ga", 0.9965, 0.5017, 0.6049], ["Ga", 0.1595, 0.8315, 0.6026], ["Ga", 0.9959, 0.0011, 0.6037], ["Ga", 0.1649, 0.3344, 0.6051], ["Ga", 0.3276, 0.667, 0.6046], ["Ga", 0.3332, 0.1715, 0.6051], ["Ga", 0.4926, 0.4988, 0.6024], ["Ga", 0.6611, 0.8331, 0.6081], ["Ga", 0.492, 0.9992, 0.6043], ["Ga", 0.6649, 0.335, 0.6057], ["Ga", 0.8273, 0.6679, 0.6034], ["Ga", 0.8286, 0.1652, 0.6041], ["N", 0.1613, 0.6658, 0.5902], ["N", 0.3272, 0.001, 0.5907], ["N", 0.1655, 0.1689, 0.5908], ["N", 0.3268, 0.5015, 0.5905], ["N", 0.496, 0.8336, 0.5917], ["N", 0.5003, 0.3337, 0.5905], ["N", 0.6601, 0.6691, 0.5911], ["N", 0.8269, 0.9976, 0.5914], ["N", 0.6616, 0.1666, 0.5918], ["N", 0.8296, 0.4996, 0.5909], ["N", 0.9948, 0.8344, 0.5902], ["N", 0.9965, 0.3337, 0.5916], ["Ga", 0.1661, 0.6661, 0.5485], ["Ga", 0.3328, 0.0006, 0.5487], ["Ga", 0.167, 0.1672, 0.5489], ["Ga", 0.332, 0.5001, 0.5486], ["Ga", 0.5001, 0.8332, 0.5494], ["Ga", 0.5004, 0.3329, 0.5487], ["Ga", 0.6659, 0.6679, 0.549], ["Ga", 0.8318, 0.999, 0.5492], ["Ga", 0.666, 0.1669, 0.5492], ["Ga", 0.8328, 0.4995, 0.5489], ["Ga", 0.9994, 0.8336, 0.5484], ["Ga", 1.0, 0.3336, 0.5492], ["N", 0.0, 0.5, 0.535], ["N", 0.1667, 0.8333, 0.535], ["N", 0.0, 0.0, 0.535], ["N", 0.1667, 0.3333, 0.535], ["N", 0.3333, 0.6667, 0.535], ["N", 0.3333, 0.1667, 0.535], ["N", 0.5, 0.5, 0.535], ["N", 0.6667, 0.8333, 0.535], ["N", 0.5, 0.0, 0.535], ["N", 0.6667, 0.3333, 0.535], ["N", 0.8333, 0.6667, 0.535], ["N", 0.8333, 0.1667, 0.535], ["Ga", 0.0, 0.5, 0.4928], ["Ga", 0.1667, 0.8333, 0.4928], ["Ga", 0.0, 0.0, 0.4928], ["Ga", 0.1667, 0.3333, 0.4928], ["Ga", 0.3333, 0.6667, 0.4928], ["Ga", 0.3333, 0.1667, 0.4928], ["Ga", 0.5, 0.5, 0.4928], ["Ga", 0.6667, 0.8333, 0.4928], ["Ga", 0.5, 0.0, 0.4928], ["Ga", 0.6667, 0.3333, 0.4928], ["Ga", 0.8333, 0.6667, 0.4928], ["Ga", 0.8333, 0.1667, 0.4928], ["N", 0.1667, 0.6667, 0.479], ["N", 0.3333, 1.0, 0.479], ["N", 0.1667, 0.1667, 0.479], ["N", 0.3333, 0.5, 0.479], ["N", 0.5, 0.8333, 0.479], ["N", 0.5, 0.3333, 0.479], ["N", 0.6667, 0.6667, 0.479], ["N", 0.8333, 1.0, 0.479], ["N", 0.6667, 0.1667, 0.479], ["N", 0.8333, 0.5, 0.479], ["N", 0.0, 0.8333, 0.479], ["N", 1.0, 0.3333, 0.479], ["Ga", 0.1667, 0.6667, 0.4369], ["Ga", 0.3333, 1.0, 0.4369], ["Ga", 0.1667, 0.1667, 0.4369], ["Ga", 0.3333, 0.5, 0.4369], ["Ga", 0.5, 0.8333, 0.4369], ["Ga", 0.5, 0.3333, 0.4369], ["Ga", 0.6667, 0.6667, 0.4369], ["Ga", 0.8333, 1.0, 0.4369], ["Ga", 0.6667, 0.1667, 0.4369], ["Ga", 0.8333, 0.5, 0.4369], ["Ga", 0.0, 0.8333, 0.4369], ["Ga", 1.0, 0.3333, 0.4369], ["N", 0.0, 0.5, 0.4231], ["N", 0.1667, 0.8333, 0.4231], ["N", 0.0, 0.0, 0.4231], ["N", 0.1667, 0.3333, 0.4231], ["N", 0.3333, 0.6667, 0.4231], ["N", 0.3333, 0.1667, 0.4231], ["N", 0.5, 0.5, 0.4231], ["N", 0.6667, 0.8333, 0.4231], ["N", 0.5, 0.0, 0.4231], ["N", 0.6667, 0.3333, 0.4231], ["N", 0.8333, 0.6667, 0.4231], ["N", 0.8333, 0.1667, 0.4231], ["Ga", 0.0, 0.5, 0.3809], ["Ga", 0.1667, 0.8333, 0.3809], ["Ga", 0.0, 0.0, 0.3809], ["Ga", 0.1667, 0.3333, 0.3809], ["Ga", 0.3333, 0.6667, 0.3809], ["Ga", 0.3333, 0.1667, 0.3809], ["Ga", 0.5, 0.5, 0.3809], ["Ga", 0.6667, 0.8333, 0.3809], ["Ga", 0.5, 0.0, 0.3809], ["Ga", 0.6667, 0.3333, 0.3809], ["Ga", 0.8333, 0.6667, 0.3809], ["Ga", 0.8333, 0.1667, 0.3809], ["N", 0.1667, 0.6667, 0.3671], ["N", 0.3333, 1.0, 0.3671], ["N", 0.1667, 0.1667, 0.3671], ["N", 0.3333, 0.5, 0.3671], ["N", 0.5, 0.8333, 0.3671], ["N", 0.5, 0.3333, 0.3671], ["N", 0.6667, 0.6667, 0.3671], ["N", 0.8333, 1.0, 0.3671], ["N", 0.6667, 0.1667, 0.3671], ["N", 0.8333, 0.5, 0.3671], ["N", 0.0, 0.8333, 0.3671], ["N", 1.0, 0.3333, 0.3671], ["H", 0.3333, 1.0, 0.3451], ["H", 0.1667, 0.1667, 0.3451], ["H", 0.3333, 0.5, 0.3451], ["H", 0.5, 0.8333, 0.3451], ["H", 0.6667, 0.6667, 0.3451], ["H", 0.6667, 0.1667, 0.3451], ["H", 0.8333, 0.5, 0.3451], ["H", 0.0, 0.8333, 0.3451], ["H", 1.0, 0.3333, 0.3451], ["Ga", 0.0028, 0.4988, 0.0016], ["Ga", 0.1659, 0.8298, 0.9997], ["Ga", 0.9995, 0.9975, 0.9997], ["Ga", 0.1691, 0.3328, 0.9999], ["Ga", 0.3335, 0.6669, 0.0029], ["Ga", 0.335, 0.1659, 0.9988], ["Ga", 0.5009, 0.4969, 0.0004], ["Ga", 0.6682, 0.8306, 0.0027], ["Ga", 0.5004, 0.9979, 0.0011], ["Ga", 0.6664, 0.3294, 0.0006], ["Ga", 0.831, 0.6605, 0.9985], ["Ga", 0.8351, 0.1655, 0.0019], ["N", 0.1665, 0.666, 0.0151], ["N", 0.3325, 0.9983, 0.013], ["N", 0.1678, 0.1645, 0.013], ["N", 0.3354, 0.4994, 0.0143], ["N", 0.5014, 0.8333, 0.0151], ["N", 0.5005, 0.331, 0.0139], ["N", 0.6681, 0.6629, 0.0139], ["N", 0.8351, 0.9988, 0.0146], ["N", 0.6665, 0.1636, 0.0146], ["N", 0.8333, 0.4964, 0.0138], ["N", 0.998, 0.8289, 0.0127], ["N", 0.0025, 0.3315, 0.0141], ["Ga", 0.1665, 0.6669, 0.0567], ["Ga", 0.333, 1.0, 0.0556], ["Ga", 0.1671, 0.1664, 0.0555], ["Ga", 0.3337, 0.4996, 0.0562], ["Ga", 0.5003, 0.8337, 0.0568], ["Ga", 0.4999, 0.3328, 0.0559], ["Ga", 0.6672, 0.6656, 0.0561], ["Ga", 0.8342, 0.0001, 0.0564], ["Ga", 0.6666, 0.1665, 0.0564], ["Ga", 0.8331, 0.4998, 0.0558], ["Ga", 0.9995, 0.8324, 0.0553], ["Ga", 0.0008, 0.3333, 0.0562], ["N", 0.0, 0.5, 0.0698], ["N", 0.1667, 0.8333, 0.0698], ["N", 0.0, 0.0, 0.0698], ["N", 0.1667, 0.3333, 0.0698], ["N", 0.3333, 0.6667, 0.0698], ["N", 0.3333, 0.1667, 0.0698], ["N", 0.5, 0.5, 0.0698], ["N", 0.6667, 0.8333, 0.0698], ["N", 0.5, 0.0, 0.0698], ["N", 0.6667, 0.3333, 0.0698], ["N", 0.8333, 0.6667, 0.0698], ["N", 0.8333, 0.1667, 0.0698], ["Ga", 0.0, 0.5, 0.112], ["Ga", 0.1667, 0.8333, 0.112], ["Ga", 0.0, 0.0, 0.112], ["Ga", 0.1667, 0.3333, 0.112], ["Ga", 0.3333, 0.6667, 0.112], ["Ga", 0.3333, 0.1667, 0.112], ["Ga", 0.5, 0.5, 0.112], ["Ga", 0.6667, 0.8333, 0.112], ["Ga", 0.5, 0.0, 0.112], ["Ga", 0.6667, 0.3333, 0.112], ["Ga", 0.8333, 0.6667, 0.112], ["Ga", 0.8333, 0.1667, 0.112], ["N", 0.1667, 0.6667, 0.1258], ["N", 0.3333, 1.0, 0.1258], ["N", 0.1667, 0.1667, 0.1258], ["N", 0.3333, 0.5, 0.1258], ["N", 0.5, 0.8333, 0.1258], ["N", 0.5, 0.3333, 0.1258], ["N", 0.6667, 0.6667, 0.1258], ["N", 0.8333, 1.0, 0.1258], ["N", 0.6667, 0.1667, 0.1258], ["N", 0.8333, 0.5, 0.1258], ["N", 0.0, 0.8333, 0.1258], ["N", 1.0, 0.3333, 0.1258], ["Ga", 0.1667, 0.6667, 0.168], ["Ga", 0.3333, 1.0, 0.168], ["Ga", 0.1667, 0.1667, 0.168], ["Ga", 0.3333, 0.5, 0.168], ["Ga", 0.5, 0.8333, 0.168], ["Ga", 0.5, 0.3333, 0.168], ["Ga", 0.6667, 0.6667, 0.168], ["Ga", 0.8333, 1.0, 0.168], ["Ga", 0.6667, 0.1667, 0.168], ["Ga", 0.8333, 0.5, 0.168], ["Ga", 0.0, 0.8333, 0.168], ["Ga", 1.0, 0.3333, 0.168], ["N", 0.0, 0.5, 0.1818], ["N", 0.1667, 0.8333, 0.1818], ["N", 0.0, 0.0, 0.1818], ["N", 0.1667, 0.3333, 0.1818], ["N", 0.3333, 0.6667, 0.1818], ["N", 0.3333, 0.1667, 0.1818], ["N", 0.5, 0.5, 0.1818], ["N", 0.6667, 0.8333, 0.1818], ["N", 0.5, 0.0, 0.1818], ["N", 0.6667, 0.3333, 0.1818], ["N", 0.8333, 0.6667, 0.1818], ["N", 0.8333, 0.1667, 0.1818], ["Ga", 0.0, 0.5, 0.2239], ["Ga", 0.1667, 0.8333, 0.2239], ["Ga", 0.0, 0.0, 0.2239], ["Ga", 0.1667, 0.3333, 0.2239], ["Ga", 0.3333, 0.6667, 0.2239], ["Ga", 0.3333, 0.1667, 0.2239], ["Ga", 0.5, 0.5, 0.2239], ["Ga", 0.6667, 0.8333, 0.2239], ["Ga", 0.5, 0.0, 0.2239], ["Ga", 0.6667, 0.3333, 0.2239], ["Ga", 0.8333, 0.6667, 0.2239], ["Ga", 0.8333, 0.1667, 0.2239], ["N", 0.1667, 0.6667, 0.2377], ["N", 0.3333, 1.0, 0.2377], ["N", 0.1667, 0.1667, 0.2377], ["N", 0.3333, 0.5, 0.2377], ["N", 0.5, 0.8333, 0.2377], ["N", 0.5, 0.3333, 0.2377], ["N", 0.6667, 0.6667, 0.2377], ["N", 0.8333, 1.0, 0.2377], ["N", 0.6667, 0.1667, 0.2377], ["N", 0.8333, 0.5, 0.2377], ["N", 0.0, 0.8333, 0.2377], ["N", 1.0, 0.3333, 0.2377], ["H", 0.3333, 1.0, 0.2597], ["H", 0.1667, 0.1667, 0.2597], ["H", 0.3333, 0.5, 0.2597], ["H", 0.5, 0.8333, 0.2597], ["H", 0.6667, 0.6667, 0.2597], ["H", 0.6667, 0.1667, 0.2597], ["H", 0.8333, 0.5, 0.2597], ["H", 0.0, 0.8333, 0.2597], ["H", 1.0, 0.3333, 0.2597], ["O", 0.2755, 0.7417, 0.807], ["O", 0.8176, 0.6645, 0.6425], ["Hf", 0.3139, 0.8275, 0.6673], ["O", 0.3014, 0.9239, 0.7438], ["Hf", 0.7722, 0.8531, 0.8238], ["Hf", 0.3223, 0.3267, 0.9324], ["O", 0.1915, 0.3522, 0.9604], ["O", 0.1656, 0.1927, 0.6906], ["O", 0.7374, 0.421, 0.8017], ["O", 0.0076, 0.0186, 0.6434], ["Zn", 0.7296, 0.629, 0.7192], ["Zn", 0.6582, 0.5268, 0.9326], ["O", 0.4074, 0.7618, 0.7493], ["Hf", 0.9496, 0.2644, 0.8288], ["Zn", 0.6236, 0.5044, 0.7921], ["O", 0.1651, 0.1714, 0.9111], ["Zn", 0.0041, 0.8571, 0.7755], ["Zn", 0.8384, 0.3318, 0.9436], ["O", 0.5581, 0.1695, 0.7525], ["Hf", 0.6825, 0.9929, 0.9399], ["Zn", 0.5204, 0.3184, 0.7379], ["Zn", 0.9883, 0.3121, 0.7293], ["Zn", 0.6534, 0.5126, 0.6581], ["O", 0.0359, 0.4643, 0.8418], ["O", 0.8261, 0.6317, 0.9585], ["Zn", 0.1673, 0.0121, 0.658], ["O", 0.3476, 0.5154, 0.9149], ["O", 0.3006, 0.6703, 0.6443], ["O", 0.6711, 0.6339, 0.8245], ["Hf", 0.7161, 0.0452, 0.8738], ["Hf", 0.3516, 0.3705, 0.6752], ["O", 0.5006, 0.4985, 0.9601], ["O", 0.5755, 0.5609, 0.691], ["Zn", 0.1838, 0.5114, 0.9415], ["O", 0.8487, 0.0545, 0.8405], ["O", 0.9884, 0.9935, 0.9605], ["O", 0.8278, 0.1649, 0.6445], ["Hf", 0.4578, 0.8662, 0.8254], ["Zn", 0.5884, 0.7954, 0.7624], ["O", 0.0335, 0.703, 0.7615], ["O", 0.6882, 0.0114, 0.7487], ["Hf", 0.9964, 0.9953, 0.92], ["O", 0.0116, 0.499, 0.9616], ["Zn", 0.835, 0.334, 0.6635], ["O", 0.1397, 0.2683, 0.8168], ["O", 0.1611, 0.0172, 0.793], ["O", 0.8477, 0.886, 0.7826], ["O", 0.8697, 0.4687, 0.9144], ["O", 0.1826, 0.692, 0.6991], ["O", 0.3615, 0.9986, 0.9118], ["O", 0.6314, 0.8344, 0.8597], ["O", 0.7684, 0.2051, 0.8086], ["O", 0.4447, 0.2793, 0.6983], ["O", 0.1654, 0.3358, 0.6454], ["Zn", 0.4931, 0.6623, 0.9464], ["Zn", 0.9694, 0.662, 0.6613], ["Hf", 0.4704, 0.6582, 0.882], ["O", 0.6511, 0.8509, 0.6476], ["Zn", 0.1679, 0.6565, 0.8422], ["O", 0.357, 0.185, 0.9589], ["Zn", 0.8571, 0.5078, 0.767], ["O", 0.5026, 0.3363, 0.9148], ["Hf", 0.9928, 0.1604, 0.6695], ["O", 0.6712, 0.3414, 0.6475], ["O", 0.8231, 0.162, 0.9617], ["O", 0.4722, 0.475, 0.6412], ["O", 0.4535, 0.0388, 0.806], ["O", 0.9808, 0.3316, 0.6891], ["Hf", 0.8639, 0.9774, 0.7376], ["O", 0.5991, 0.113, 0.6943], ["O", 0.0026, 0.1742, 0.753], ["Zn", 0.65, 0.0119, 0.6652], ["O", 0.9983, 0.8177, 0.9108], ["O", 0.1692, 0.6605, 0.9152], ["O", 0.6929, 0.7796, 0.7303], ["O", 0.3584, 0.7121, 0.8578], ["Hf", 0.5119, 0.1771, 0.9323], ["Zn", 0.1524, 0.1818, 0.7758], ["Zn", 0.3408, 0.653, 0.7159], ["O", 0.1816, 0.8362, 0.8552], ["Zn", 0.3503, 0.0728, 0.7753], ["O", 0.8532, 0.0331, 0.6977], ["O", 0.2338, 0.9566, 0.6918], ["O", 0.1485, 0.8245, 0.6431], ["Zn", 0.5953, 0.7382, 0.6815], ["O", 0.4698, 0.9951, 0.6444], ["O", 0.428, 0.4756, 0.8582], ["Hf", 0.6035, 0.2384, 0.8197], ["O", 0.339, 0.1794, 0.6452], ["O", 0.9921, 0.5068, 0.6456], ["O", 0.4732, 0.8374, 0.694], ["Zn", 0.7453, 0.2005, 0.7662], ["O", 0.6583, 0.828, 0.963], ["O", 0.6732, 0.5005, 0.7518], ["Zn", 0.8967, 0.4377, 0.8739], ["O", 0.6618, 0.3076, 0.9609], ["Hf", 0.3284, 0.8264, 0.9333], ["Zn", 0.2444, 0.7596, 0.769], ["Zn", 0.3502, 0.0078, 0.8702], ["O", 0.4577, 0.3173, 0.8069], ["O", 0.8544, 0.2479, 0.8679], ["O", 0.5899, 0.8356, 0.8024], ["Zn", 0.991, 0.7661, 0.87], ["O", 0.2909, 0.4931, 0.695], ["O", 0.5947, 0.3203, 0.8569], ["O", 0.6371, 0.6186, 0.8965], ["O", 0.5023, 0.8136, 0.9154], ["Hf", 0.0951, 0.7965, 0.7201], ["O", 0.655, 0.1245, 0.9124], ["O", 0.8517, 0.5788, 0.8644], ["Zn", 0.2441, 0.1158, 0.7174], ["O", 0.8171, 0.9986, 0.9084], ["O", 0.9399, 0.8679, 0.8435], ["O", 0.3188, 0.2126, 0.7532], ["Zn", 0.1361, 0.9648, 0.8323], ["O", 0.2802, 0.1273, 0.8546], ["O", 0.9121, 0.6702, 0.7014], ["O", 0.0259, 0.9332, 0.7331], ["O", 0.9049, 0.3735, 0.7558], ["O", 0.5016, 0.9931, 0.96], ["O", 0.337, 0.6801, 0.963], ["Hf", 0.5136, 0.9916, 0.7293], ["Zn", 0.1501, 0.4945, 0.6667], ["Hf", 0.6537, 0.5216, 0.8606], ["O", 0.5412, 0.032, 0.8561], ["Hf", 0.9927, 0.6539, 0.9341], ["O", 0.166, 0.8079, 0.9599], ["Zn", 0.5009, 0.1827, 0.6684], ["Hf", 0.3197, 0.2995, 0.8356]]}, "structure_after_r2scan": {"lattice_angstrom": [[9.567, 5.524, 0.0], [-9.567, 5.524, 0.0], [0.0, 0.0, 46.39]], "sites_fractional": [["Ga", 0.9981, 0.5015, 0.606], ["Ga", 0.1607, 0.8308, 0.6027], ["Ga", 0.9979, 0.0011, 0.6034], ["Ga", 0.1651, 0.3336, 0.6053], ["Ga", 0.3285, 0.6662, 0.6047], ["Ga", 0.334, 0.1707, 0.6048], ["Ga", 0.4958, 0.4999, 0.6036], ["Ga", 0.6635, 0.8365, 0.6048], ["Ga", 0.4922, 0.9996, 0.6039], ["Ga", 0.6672, 0.3363, 0.6062], ["Ga", 0.8277, 0.6687, 0.6049], ["Ga", 0.8303, 0.1647, 0.6044], ["N", 0.1619, 0.6648, 0.5902], ["N", 0.3273, 0.0007, 0.5904], ["N", 0.1666, 0.1688, 0.5907], ["N", 0.3291, 0.5007, 0.5909], ["N", 0.4952, 0.8338, 0.591], ["N", 0.5018, 0.3346, 0.5908], ["N", 0.6621, 0.6686, 0.591], ["N", 0.8316, 0.001, 0.5901], ["N", 0.6635, 0.1672, 0.5919], ["N", 0.8321, 0.5025, 0.5917], ["N", 0.9947, 0.8328, 0.5904], ["N", 0.9975, 0.3342, 0.5918], ["Ga", 0.1658, 0.6659, 0.5487], ["Ga", 0.3326, 0.0005, 0.5487], ["Ga", 0.1671, 0.1674, 0.5489], ["Ga", 0.3325, 0.5, 0.5489], ["Ga", 0.4993, 0.8332, 0.549], ["Ga", 0.5006, 0.3332, 0.549], ["Ga", 0.6663, 0.6672, 0.549], ["Ga", 0.8331, 0.0001, 0.5486], ["Ga", 0.6664, 0.1671, 0.5493], ["Ga", 0.8334, 0.5002, 0.5494], ["Ga", 0.999, 0.8331, 0.5486], ["Ga", 0.0001, 0.3339, 0.5494], ["N", 0.0, 0.5, 0.535], ["N", 0.1667, 0.8333, 0.535], ["N", 0.0, 0.0, 0.535], ["N", 0.1667, 0.3333, 0.535], ["N", 0.3333, 0.6667, 0.535], ["N", 0.3333, 0.1667, 0.535], ["N", 0.5, 0.5, 0.535], ["N", 0.6667, 0.8333, 0.535], ["N", 0.5, 0.0, 0.535], ["N", 0.6667, 0.3333, 0.535], ["N", 0.8333, 0.6667, 0.535], ["N", 0.8333, 0.1667, 0.535], ["Ga", 0.0, 0.5, 0.4928], ["Ga", 0.1667, 0.8333, 0.4928], ["Ga", 0.0, 0.0, 0.4928], ["Ga", 0.1667, 0.3333, 0.4928], ["Ga", 0.3333, 0.6667, 0.4928], ["Ga", 0.3333, 0.1667, 0.4928], ["Ga", 0.5, 0.5, 0.4928], ["Ga", 0.6667, 0.8333, 0.4928], ["Ga", 0.5, 0.0, 0.4928], ["Ga", 0.6667, 0.3333, 0.4928], ["Ga", 0.8333, 0.6667, 0.4928], ["Ga", 0.8333, 0.1667, 0.4928], ["N", 0.1667, 0.6667, 0.479], ["N", 0.3333, 1.0, 0.479], ["N", 0.1667, 0.1667, 0.479], ["N", 0.3333, 0.5, 0.479], ["N", 0.5, 0.8333, 0.479], ["N", 0.5, 0.3333, 0.479], ["N", 0.6667, 0.6667, 0.479], ["N", 0.8333, 1.0, 0.479], ["N", 0.6667, 0.1667, 0.479], ["N", 0.8333, 0.5, 0.479], ["N", 0.0, 0.8333, 0.479], ["N", 1.0, 0.3333, 0.479], ["Ga", 0.1667, 0.6667, 0.4369], ["Ga", 0.3333, 1.0, 0.4369], ["Ga", 0.1667, 0.1667, 0.4369], ["Ga", 0.3333, 0.5, 0.4369], ["Ga", 0.5, 0.8333, 0.4369], ["Ga", 0.5, 0.3333, 0.4369], ["Ga", 0.6667, 0.6667, 0.4369], ["Ga", 0.8333, 1.0, 0.4369], ["Ga", 0.6667, 0.1667, 0.4369], ["Ga", 0.8333, 0.5, 0.4369], ["Ga", 0.0, 0.8333, 0.4369], ["Ga", 1.0, 0.3333, 0.4369], ["N", 0.0, 0.5, 0.4231], ["N", 0.1667, 0.8333, 0.4231], ["N", 0.0, 0.0, 0.4231], ["N", 0.1667, 0.3333, 0.4231], ["N", 0.3333, 0.6667, 0.4231], ["N", 0.3333, 0.1667, 0.4231], ["N", 0.5, 0.5, 0.4231], ["N", 0.6667, 0.8333, 0.4231], ["N", 0.5, 0.0, 0.4231], ["N", 0.6667, 0.3333, 0.4231], ["N", 0.8333, 0.6667, 0.4231], ["N", 0.8333, 0.1667, 0.4231], ["Ga", 0.0, 0.5, 0.3809], ["Ga", 0.1667, 0.8333, 0.3809], ["Ga", 0.0, 0.0, 0.3809], ["Ga", 0.1667, 0.3333, 0.3809], ["Ga", 0.3333, 0.6667, 0.3809], ["Ga", 0.3333, 0.1667, 0.3809], ["Ga", 0.5, 0.5, 0.3809], ["Ga", 0.6667, 0.8333, 0.3809], ["Ga", 0.5, 0.0, 0.3809], ["Ga", 0.6667, 0.3333, 0.3809], ["Ga", 0.8333, 0.6667, 0.3809], ["Ga", 0.8333, 0.1667, 0.3809], ["N", 0.1667, 0.6667, 0.3671], ["N", 0.3333, 1.0, 0.3671], ["N", 0.1667, 0.1667, 0.3671], ["N", 0.3333, 0.5, 0.3671], ["N", 0.5, 0.8333, 0.3671], ["N", 0.5, 0.3333, 0.3671], ["N", 0.6667, 0.6667, 0.3671], ["N", 0.8333, 1.0, 0.3671], ["N", 0.6667, 0.1667, 0.3671], ["N", 0.8333, 0.5, 0.3671], ["N", 0.0, 0.8333, 0.3671], ["N", 1.0, 0.3333, 0.3671], ["H", 0.3333, 1.0, 0.3451], ["H", 0.1667, 0.1667, 0.3451], ["H", 0.3333, 0.5, 0.3451], ["H", 0.5, 0.8333, 0.3451], ["H", 0.6667, 0.6667, 0.3451], ["H", 0.6667, 0.1667, 0.3451], ["H", 0.8333, 0.5, 0.3451], ["H", 0.0, 0.8333, 0.3451], ["H", 1.0, 0.3333, 0.3451], ["Ga", 0.0048, 0.4999, 0.001], ["Ga", 0.1685, 0.8311, 0.9995], ["Ga", 0.002, 0.9992, 0.9992], ["Ga", 0.1715, 0.3345, 0.9993], ["Ga", 0.3357, 0.6679, 0.0024], ["Ga", 0.3368, 0.1674, 0.9986], ["Ga", 0.5037, 0.4982, 0.0001], ["Ga", 0.6704, 0.8318, 0.0027], ["Ga", 0.5026, 0.9991, 0.001], ["Ga", 0.6686, 0.3309, 0.0005], ["Ga", 0.834, 0.6624, 0.9985], ["Ga", 0.8373, 0.1671, 0.0018], ["N", 0.1686, 0.6669, 0.0149], ["N", 0.3346, 0.9998, 0.0129], ["N", 0.17, 0.1664, 0.0128], ["N", 0.3379, 0.5006, 0.0141], ["N", 0.5033, 0.8344, 0.015], ["N", 0.5024, 0.3321, 0.0138], ["N", 0.6705, 0.6641, 0.0139], ["N", 0.8376, 0.0002, 0.0144], ["N", 0.6683, 0.1648, 0.0146], ["N", 0.8358, 0.4978, 0.0137], ["N", 0.0009, 0.8308, 0.0126], ["N", 0.0052, 0.3332, 0.014], ["Ga", 0.1666, 0.6669, 0.0564], ["Ga", 0.3332, 0.0002, 0.0555], ["Ga", 0.1673, 0.1668, 0.0552], ["Ga", 0.3339, 0.4997, 0.056], ["Ga", 0.5003, 0.8338, 0.0566], ["Ga", 0.5001, 0.333, 0.0558], ["Ga", 0.6674, 0.6656, 0.056], ["Ga", 0.8345, 0.0004, 0.0563], ["Ga", 0.6666, 0.1666, 0.0563], ["Ga", 0.8335, 0.5, 0.0557], ["Ga", 0.9998, 0.8327, 0.0552], ["Ga", 0.0012, 0.3336, 0.056], ["N", 0.0, 0.5, 0.0698], ["N", 0.1667, 0.8333, 0.0698], ["N", 0.0, 0.0, 0.0698], ["N", 0.1667, 0.3333, 0.0698], ["N", 0.3333, 0.6667, 0.0698], ["N", 0.3333, 0.1667, 0.0698], ["N", 0.5, 0.5, 0.0698], ["N", 0.6667, 0.8333, 0.0698], ["N", 0.5, 0.0, 0.0698], ["N", 0.6667, 0.3333, 0.0698], ["N", 0.8333, 0.6667, 0.0698], ["N", 0.8333, 0.1667, 0.0698], ["Ga", 0.0, 0.5, 0.112], ["Ga", 0.1667, 0.8333, 0.112], ["Ga", 0.0, 0.0, 0.112], ["Ga", 0.1667, 0.3333, 0.112], ["Ga", 0.3333, 0.6667, 0.112], ["Ga", 0.3333, 0.1667, 0.112], ["Ga", 0.5, 0.5, 0.112], ["Ga", 0.6667, 0.8333, 0.112], ["Ga", 0.5, 0.0, 0.112], ["Ga", 0.6667, 0.3333, 0.112], ["Ga", 0.8333, 0.6667, 0.112], ["Ga", 0.8333, 0.1667, 0.112], ["N", 0.1667, 0.6667, 0.1258], ["N", 0.3333, 1.0, 0.1258], ["N", 0.1667, 0.1667, 0.1258], ["N", 0.3333, 0.5, 0.1258], ["N", 0.5, 0.8333, 0.1258], ["N", 0.5, 0.3333, 0.1258], ["N", 0.6667, 0.6667, 0.1258], ["N", 0.8333, 1.0, 0.1258], ["N", 0.6667, 0.1667, 0.1258], ["N", 0.8333, 0.5, 0.1258], ["N", 0.0, 0.8333, 0.1258], ["N", 1.0, 0.3333, 0.1258], ["Ga", 0.1667, 0.6667, 0.168], ["Ga", 0.3333, 1.0, 0.168], ["Ga", 0.1667, 0.1667, 0.168], ["Ga", 0.3333, 0.5, 0.168], ["Ga", 0.5, 0.8333, 0.168], ["Ga", 0.5, 0.3333, 0.168], ["Ga", 0.6667, 0.6667, 0.168], ["Ga", 0.8333, 1.0, 0.168], ["Ga", 0.6667, 0.1667, 0.168], ["Ga", 0.8333, 0.5, 0.168], ["Ga", 0.0, 0.8333, 0.168], ["Ga", 1.0, 0.3333, 0.168], ["N", 0.0, 0.5, 0.1818], ["N", 0.1667, 0.8333, 0.1818], ["N", 0.0, 0.0, 0.1818], ["N", 0.1667, 0.3333, 0.1818], ["N", 0.3333, 0.6667, 0.1818], ["N", 0.3333, 0.1667, 0.1818], ["N", 0.5, 0.5, 0.1818], ["N", 0.6667, 0.8333, 0.1818], ["N", 0.5, 0.0, 0.1818], ["N", 0.6667, 0.3333, 0.1818], ["N", 0.8333, 0.6667, 0.1818], ["N", 0.8333, 0.1667, 0.1818], ["Ga", 0.0, 0.5, 0.2239], ["Ga", 0.1667, 0.8333, 0.2239], ["Ga", 0.0, 0.0, 0.2239], ["Ga", 0.1667, 0.3333, 0.2239], ["Ga", 0.3333, 0.6667, 0.2239], ["Ga", 0.3333, 0.1667, 0.2239], ["Ga", 0.5, 0.5, 0.2239], ["Ga", 0.6667, 0.8333, 0.2239], ["Ga", 0.5, 0.0, 0.2239], ["Ga", 0.6667, 0.3333, 0.2239], ["Ga", 0.8333, 0.6667, 0.2239], ["Ga", 0.8333, 0.1667, 0.2239], ["N", 0.1667, 0.6667, 0.2377], ["N", 0.3333, 1.0, 0.2377], ["N", 0.1667, 0.1667, 0.2377], ["N", 0.3333, 0.5, 0.2377], ["N", 0.5, 0.8333, 0.2377], ["N", 0.5, 0.3333, 0.2377], ["N", 0.6667, 0.6667, 0.2377], ["N", 0.8333, 1.0, 0.2377], ["N", 0.6667, 0.1667, 0.2377], ["N", 0.8333, 0.5, 0.2377], ["N", 0.0, 0.8333, 0.2377], ["N", 1.0, 0.3333, 0.2377], ["H", 0.3333, 1.0, 0.2597], ["H", 0.1667, 0.1667, 0.2597], ["H", 0.3333, 0.5, 0.2597], ["H", 0.5, 0.8333, 0.2597], ["H", 0.6667, 0.6667, 0.2597], ["H", 0.6667, 0.1667, 0.2597], ["H", 0.8333, 0.5, 0.2597], ["H", 0.0, 0.8333, 0.2597], ["H", 1.0, 0.3333, 0.2597], ["O", 0.3083, 0.744, 0.8041], ["O", 0.8148, 0.6705, 0.6449], ["Hf", 0.313, 0.8233, 0.6677], ["O", 0.326, 0.9135, 0.7428], ["Hf", 0.8066, 0.8736, 0.8256], ["Hf", 0.3301, 0.3315, 0.9318], ["O", 0.1981, 0.3562, 0.9599], ["O", 0.1684, 0.1791, 0.6897], ["O", 0.7596, 0.4321, 0.8024], ["O", 0.0049, 0.009, 0.6431], ["Zn", 0.7476, 0.637, 0.7222], ["Zn", 0.6668, 0.5257, 0.932], ["O", 0.4569, 0.7618, 0.7431], ["Hf", 0.9712, 0.2756, 0.8289], ["Zn", 0.6468, 0.5163, 0.7914], ["O", 0.172, 0.1773, 0.9106], ["Zn", 0.0289, 0.8635, 0.7768], ["Zn", 0.8409, 0.3342, 0.9428], ["O", 0.5731, 0.1694, 0.7496], ["Hf", 0.6876, 0.9954, 0.94], ["Zn", 0.534, 0.319, 0.7351], ["Zn", 0.016, 0.3214, 0.7305], ["Zn", 0.6455, 0.5041, 0.6637], ["O", 0.0572, 0.4753, 0.841], ["O", 0.8344, 0.6376, 0.9586], ["Zn", 0.1699, 0.0081, 0.659], ["O", 0.3615, 0.5215, 0.9139], ["O", 0.3014, 0.6687, 0.6439], ["O", 0.7033, 0.6526, 0.8235], ["Hf", 0.7366, 0.0597, 0.8745], ["Hf", 0.3401, 0.3562, 0.6724], ["O", 0.509, 0.5007, 0.9598], ["O", 0.6281, 0.6392, 0.6919], ["Zn", 0.189, 0.5137, 0.9406], ["O", 0.8738, 0.0707, 0.8425], ["O", 0.9968, 0.9976, 0.96], ["O", 0.8334, 0.1611, 0.6448], ["Hf", 0.4804, 0.879, 0.8254], ["Zn", 0.6111, 0.7982, 0.7665], ["O", 0.0414, 0.7027, 0.762], ["O", 0.718, 0.0234, 0.7462], ["Hf", 0.0054, 0.0001, 0.9195], ["O", 0.0156, 0.4998, 0.9611], ["Zn", 0.8355, 0.3247, 0.665], ["O", 0.1631, 0.2789, 0.8164], ["O", 0.1933, 0.0264, 0.7921], ["O", 0.8999, 0.9303, 0.7869], ["O", 0.8687, 0.4747, 0.9141], ["O", 0.1722, 0.679, 0.696], ["O", 0.3686, 0.0002, 0.9114], ["O", 0.6553, 0.848, 0.8611], ["O", 0.7913, 0.216, 0.8082], ["O", 0.4907, 0.329, 0.6931], ["O", 0.164, 0.3266, 0.6453], ["Zn", 0.4993, 0.6639, 0.9461], ["Zn", 0.9716, 0.6583, 0.6621], ["Hf", 0.4921, 0.668, 0.8815], ["O", 0.6695, 0.8638, 0.6435], ["Zn", 0.1936, 0.6647, 0.8396], ["O", 0.3601, 0.187, 0.9587], ["Zn", 0.8767, 0.5124, 0.7679], ["O", 0.5062, 0.3357, 0.9145], ["Hf", 0.9897, 0.1502, 0.6701], ["O", 0.6779, 0.3438, 0.6471], ["O", 0.8261, 0.1647, 0.9619], ["O", 0.4797, 0.4784, 0.6425], ["O", 0.4808, 0.0496, 0.8048], ["O", 0.9884, 0.3218, 0.6901], ["Hf", 0.8863, 0.9816, 0.74], ["O", 0.6238, 0.1268, 0.6922], ["O", 0.0381, 0.1828, 0.7511], ["Zn", 0.6395, 0.9996, 0.6635], ["O", 0.0138, 0.8255, 0.9108], ["O", 0.1736, 0.6622, 0.9146], ["O", 0.7424, 0.7804, 0.7442], ["O", 0.3812, 0.7207, 0.8569], ["Hf", 0.5157, 0.1783, 0.9325], ["Zn", 0.1795, 0.1899, 0.777], ["Zn", 0.4725, 0.6725, 0.7054], ["O", 0.2141, 0.8494, 0.8525], ["Zn", 0.3754, 0.0734, 0.7729], ["O", 0.864, 0.9923, 0.6961], ["O", 0.2427, 0.9535, 0.6925], ["O", 0.1483, 0.8237, 0.6427], ["Zn", 0.7585, 0.7972, 0.6685], ["O", 0.4681, 0.9957, 0.6436], ["O", 0.4566, 0.4926, 0.8566], ["Hf", 0.6259, 0.2493, 0.8201], ["O", 0.3393, 0.177, 0.6449], ["O", 0.9902, 0.5014, 0.6466], ["O", 0.4828, 0.8544, 0.6912], ["Zn", 0.7598, 0.2056, 0.7655], ["O", 0.6628, 0.8307, 0.9631], ["O", 0.6842, 0.4933, 0.7512], ["Zn", 0.9155, 0.4512, 0.8736], ["O", 0.6658, 0.3113, 0.9608], ["Hf", 0.3342, 0.8273, 0.9329], ["Zn", 0.3002, 0.7548, 0.7649], ["Zn", 0.3755, 0.0202, 0.8699], ["O", 0.4807, 0.3285, 0.8067], ["O", 0.8754, 0.2629, 0.8683], ["O", 0.6238, 0.8611, 0.8043], ["Zn", 0.0291, 0.7835, 0.8701], ["O", 0.3114, 0.4948, 0.6943], ["O", 0.627, 0.3383, 0.857], ["O", 0.6582, 0.626, 0.8962], ["O", 0.5104, 0.8187, 0.9155], ["Hf", 0.1077, 0.7882, 0.7214], ["O", 0.6642, 0.1313, 0.9128], ["O", 0.8833, 0.5997, 0.863], ["Zn", 0.2262, 0.1003, 0.7201], ["O", 0.8279, 0.0072, 0.9095], ["O", 0.9735, 0.891, 0.8461], ["O", 0.3389, 0.2138, 0.7506], ["Zn", 0.1652, 0.9819, 0.8317], ["O", 0.3106, 0.1436, 0.8541], ["O", 0.9239, 0.6794, 0.7017], ["O", 0.0487, 0.9356, 0.734], ["O", 0.9216, 0.3779, 0.7549], ["O", 0.5047, 0.9953, 0.96], ["O", 0.3421, 0.6809, 0.9626], ["Hf", 0.5389, 0.9936, 0.7269], ["Zn", 0.157, 0.5046, 0.6723], ["Hf", 0.6846, 0.5387, 0.8596], ["O", 0.5631, 0.0465, 0.8559], ["Hf", 0.9977, 0.658, 0.9339], ["O", 0.1721, 0.809, 0.9598], ["Zn", 0.5099, 0.1869, 0.668], ["Hf", 0.3449, 0.3138, 0.8353]]}, "definitions": "The barrier for holes is the channel's valence edge less the insulator's, and that for electrons is the insulator's conduction edge less the channel's. By our own rule, the glass's valence edge passes over one filled level for every 20 anions, which in oxides usually puts it 0.2 to 0.7 eV under the highest, and with nitrogen can put it further. Its conduction edge passes over up to as many empty levels that are spread over fewer than ten atoms.", "run_times": ["r²SCAN and HSE06 on the channel's crystal (4 atoms): 11 s on 16 vCPUs (Intel Xeon).", "melt, quench and vibrations of the glass with PET-MAD, 6 runs (120 atoms): 1,424 to 3,411 s each on 4 vCPUs (AMD EPYC, Intel Xeon).", "r²SCAN relaxation of the glass in the DFT code, 6 runs (120 atoms): 256 to 557 s each on 16 vCPUs (AMD EPYC, Intel Xeon).", "levels of the glass in the DFT code, once with HSE06 and twice with dielectric-dependent PBE0, 6 runs (120 atoms): 662 to 1,218 s each on 16 vCPUs (AMD EPYC, Intel Xeon).", "melt and quench of the insulator on the channel with PET-MAD, 10 runs (297 atoms): 763 to 1,888 s each on 16 vCPUs (AMD EPYC, Intel Xeon).", "r²SCAN relaxation of the stack in the DFT code, 10 runs (387 atoms): 514 to 1,544 s each on 16 vCPUs (AMD EPYC, Intel Xeon)."]}